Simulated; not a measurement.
{"formula": "V2Br5Cl", "space_group": "P1", "property": "Bader charges", "method": {"name": "r²SCAN+U+rVV10 (U = 1 eV on V), with Bader's analysis of the density", "program": "our DFT code", "known_error": "In our tests on over 100 crystals, our DFT code's and VASP's mean charges of an element differed by 0.01 e in the median, and by about 0.3 e at most, in perchlorates, where our DFT code's match a calculation with all the electrons."}, "notes": ["A Bader charge is not an oxidation state: in a salt it's usually smaller, and in an alloy it also counts how the atoms share the space.", "Our own script averages the atoms' charges, and gives any maximum of the density on a bond between two like atoms of a non-metal or metalloid to those atoms.", "The remaining notes are on the crystal's structure and ground state.", "In our tests on five chlorides and bromides, the gap in r²SCAN with a U was up to 1.5 eV too narrow.", "r²SCAN+U+rVV10 can choose the wrong magnetic order, or give one to a crystal that really has none.", "With a U, an order of the d orbitals can distort a crystal far more than it really does."], "values": {"mean_charges_e": {"V": 1.64, "Br": -0.53, "Cl": -0.62}, "mean_basin_volumes_Å3": {"V": 9.9, "Br": 34.4, "Cl": 29.9}}, "structure": {"cell": {"a": 6.198, "b": 6.395, "c": 6.448, "alpha": 119.57, "beta": 90.33, "gamma": 90.51}, "sites": [["V", "1a", 0, 0, 0], ["V", "1a", 0.486, 0.0002, 0.0002], ["Br", "1a", 0.2376, 0.318, 0.3132], ["Br", "1a", 0.243, 0.0053, 0.687], ["Br", "1a", 0.7373, 0.3097, 0.9991], ["Br", "1a", 0.7419, 0.9948, 0.306], ["Br", "1a", 0.7495, 0.6891, 0.6941], ["Cl", "1a", 0.2483, 0.7095, 0.9997]], "relaxed_in": "r²SCAN+U+rVV10 (U = 1 eV on V)", "starting_structure": "a calculated one from the Open Quantum Materials Database"}, "ground_state": {"method": "r²SCAN+U+rVV10", "program": "our DFT code", "energy_above_hull_meV_per_atom": 40, "magnetic_order": "antiferromagnetic"}, "notes_on_the_results": {"notes": ["The remaining notes are on the crystal's structure and ground state.", "The crystal's relaxation began in space group Amm2 with 8 atoms in the primitive cell, and didn't keep that symmetry.", "Against the structure on which the magnetic orders were first compared, the lowest one's relaxation shifts atoms by up to 0.07 Å."]}, "run_times": {"this_property": ["Our DFT code, r²SCAN+U+rVV10 single point with Bader charges (16 atoms, 108 k-points, spin-polarised): 1.8 min on 16 vCPUs (Intel Xeon)."]}}